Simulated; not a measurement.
{"formula": "Rh6SnSb", "space_group": "Fm-3m", "property": "orbital make-up of the electronic states", "method": {"name": "r²SCAN, with Löwdin's projections of the states", "program": "our DFT code", "known_error": "In our tests on 61 crystals, our DFT code and VASP agreed within 0.05 eV on a centre and 1 point on a share nine times in ten, but another choice of orbitals often changes a share by 10 to 60% of itself, and typically moves a centre by 0.1 eV, or by 0.3 for an early metal's d and 0.7 for a metal's p."}, "notes": ["Our DFT code projects the states on free atoms' orbitals, made orthogonal by Löwdin's method, and our own script averages over energy, so counts and shares are approximate.", "A shell's centre is the mean energy of the middle 80% of its filled states, over all its element's atoms, and its marks are the means around their 10% and 90% points. Its count includes its share of the bonds, so a formally empty shell has one too.", "Energies are from the Fermi level, and states are counted down to −12 eV, or −17 for Sn 5s, Sn 5p, Sb 5s and Sb 5p. A shell may have gaps between its marks, so its centre is a mean and needn't be a level. Weight in a distant band can pull a mark far out, and the centre too.", "Densities of states are of both spins, and are converged to about 5%, except beside narrow peaks and in dips. Those at the Fermi level are averaged over about 0.1 eV, so beside a steep edge they take in its tail.", "The rest of the states lies in shells that aren't named, such as most elements' outer s, or in no orbital, as between the atoms. Most metals' empty p shells aren't projected on, so their neighbours' counts and shares take in part of that weight.", "These states are calculated without spin–orbit coupling, which would split Sb 5p and Sn 5p."], "values": {"filled_shells": {"Rh 4d": {"electrons_per_atom": 8.3, "centre_eV": -2.43, "lower_mark_eV": -4.8, "upper_mark_eV": -0.5}, "Sn 5s": {"electrons_per_atom": 1.3, "centre_eV": -8.41, "lower_mark_eV": -9.2, "upper_mark_eV": -2.4}, "Sn 5p": {"electrons_per_atom": 2.6, "centre_eV": -4.19, "lower_mark_eV": -6.0, "upper_mark_eV": -1.3}, "Sb 5s": {"electrons_per_atom": 1.6, "centre_eV": -9.95, "lower_mark_eV": -11.4, "upper_mark_eV": -1.4}, "Sb 5p": {"electrons_per_atom": 3.0, "centre_eV": -4.98, "lower_mark_eV": -6.3, "upper_mark_eV": -2.3}}, "states_at_the_fermi_level_per_eV_per_atom": 0.81, "mean_states_per_eV_per_atom_in_ranges_from_the_fermi_level": {"−1.5 to 0 eV": 1.66, "−0.3 to 0 eV": 1.16, "0 to 0.3 eV": 0.53, "0 to 1.5 eV": 0.5}, "shares_at_the_fermi_level_percent": {"Rh 4d": 77, "Sn 5s": 4, "Sn 5p": 4, "Sb 5s": 3, "Sb 5p": 2, "the rest": 11}, "states_at_the_fermi_level_per_eV_per_atom_of_its_element": {"Rh 4d": 0.82, "Sn 5s": 0.26, "Sn 5p": 0.25, "Sb 5s": 0.18, "Sb 5p": 0.11}}, "structure": {"cell": {"a": 7.85}, "sites": [["Rh", "24d", 0, 0.25, 0.25], ["Sn", "4a", 0, 0, 0], ["Sb", "4b", 0.5, 0.5, 0.5]], "relaxed_in": "r²SCAN", "starting_structure": "a calculated one, made by putting other elements into a structure from the Materials Project or the Crystallography Open Database and relaxing it with the learned potential PET-OMat"}, "ground_state": {"method": "r²SCAN", "program": "our DFT code", "energy_above_hull_meV_per_atom": 33, "magnetic_order": "none"}, "notes_on_the_results": {"notes": ["Within 1.5 eV of the Fermi level the density of states, per eV and atom and averaged over about 0.1 eV, is highest (2.16) at −1.05 eV. It stays above half of that from −1.63 to −0.08 eV, which reaches beyond those 1.5 eV. Within 1.5 eV of the Fermi level it is lowest (0.24) at +1.30 eV."]}, "run_times": {"this_property": ["Our DFT code, r²SCAN single point with density of states (8 atoms, 8×8×8 k-mesh, 15×15×15 k-mesh for the density of states): 23 s on 4 vCPUs (AMD EPYC)."]}}